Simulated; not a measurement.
{"step": "CHNH2* → NH2* + CH*", "face": "HfN(100)", "about": "Part of a network of reactions for the thermal atomic layer deposition of HfN on itself. The slab was cut from the crystal at rev-vdW-DF2's lattice (a = 4.529 Å), and is 6.9 Å thick, with its lowest 50% of atoms held and Hf and N outermost. In rev-vdW-DF2 it had the lowest surface energy of 6 endings with the film's own formula, of 6 low-index faces that aren't polar, each in its smallest cell. In rev-vdW-DF2's tests of this slab with Cl, CO and an adatom, a finer k-mesh than the energies' moved an energy of adsorption by up to 0.02 eV (1.1%), a wider cell (where the site was the same) by 0.01 eV (0.6%), and more held layers by 0.07 eV (3.0%), where the percentages are of those energies' mean size. Its low work function can bring the program's warning of density in the vacuum, but 7.5 Å more vacuum moved the energies of NH₃, NH₂ and Br by at most 0.001 eV (0.1% of their binding). Vibrations are taken on a rigid slab, so by the reduced mass the stretch of a bond to one of its N, other than H's, can be a quarter or more too low.", "method": "Plane-wave PAW DFT in our DFT code. rev-vdW-DF2 made the structures and vibrations, from starts that learned potentials proposed, and r²SCAN+rVV10, optB88-vdW and RPBE are single points on those structures. optB88-vdW is close kin to rev-vdW-DF2, so their agreement shows little, and RPBE has no dispersion, so it binds large fragments too weakly. A star marks what is adsorbed. Each fragment is alone in its cell on a clean face, where a film that grows is crowded and rough. Energies are electronic, with no zero-point energy unless they say so. The slab is Hf40N40, with its lowest 40 atoms held, in a cell of 1.03 nm² by 22.5 Å, with a dipole correction. Its k-mesh is 2×2 shifted for structures and 3×3 for energies, which are extrapolated from a Gaussian smearing of 0.2 eV. Each energy had a search for lower electronic states. rev-vdW-DF2's also tested for a magnet, and the other methods have spin only where it found one. Wavenumbers are with the slab held still, so by the reduced mass the stretch of a bond to one of its atoms is too low, by up to about half where that atom is much the lighter. Reactants and products are each at their lowest found, and apart, from runs that aren't among those timed here. Atoms count as bonded within 1.22 times the sum of their covalent radii plus 0.1 Å, and hollows of different stacking aren't told apart.", "search": "The learned potential PET-MAD began 18 scans and 40 guesses with the bonds half made, and refined the lowest, which it also tried at 24 other places. Another learned potential climbed from 32 copies of the lowest tops. DFT tried 2 of the lowest paths, and a lower one may exist. Moves between sites and conformers are taken to be faster than the step. One calculator jumped between all these structures, which is the likely cause of any warning on its trajectory's energy.", "known_errors": ["Against 15 barriers of small molecules on Ru, Rh, Ir and NiAl, derived from measurements (three are those of functionals that match molecular beams, one of them RPBE), the mean absolute error was 0.41 eV (46% of the mean size) in rev-vdW-DF2, 0.50 (55%) in r²SCAN+rVV10, 0.35 (39%) in optB88-vdW and 0.16 (18%) in RPBE. On average rev-vdW-DF2 put the 7 from the gas 0.56 eV (77%) too low, the 5 splittings on the surface 0.29 eV (31%) too low and the 3 recombinations 0.28 eV (22%) too high. In rev-vdW-DF2, 29 differences between them of over 0.2 eV (0.87 on average) were 58% off, and 86% had the right sign. So rev-vdW-DF2 missed our pass mark (0.2 eV and 25%, with differences under 50% off and 85% right in sign). RPBE met it. Trends between faces are barely tested. No measured case had a halogen, a precursor or a large ligand, or was on Mo or a silicide.", "A random 162 steps were searched again on PET-MAD alone, about three times as hard and from another seed. In rev-vdW-DF2 its top was over 0.1 eV lower (about 14% of a typical barrier) in 24, and that much higher in 11. Only 10 of the lower ones were converged saddles that lead to the products, and those were at most 0.5 eV lower.", "As a test of the program alone, VASP made r²SCAN+rVV10 single points on the same structures for 1099 steps of smaller fragments without spin. Its barriers differed from our DFT code's by a mean 0.004 eV (0.6% of their mean size), and by at most 0.03."], "outcome": "The top is a saddle that was converged on DFT's forces, with a negative curvature along its mode. DFT relaxations from its two sides gave the structures before and after it. Those could stop at 0.05 eV/Å, so either may be a shelf and no true minimum.", "top_above_the_reactants_eV": {"rev-vdW-DF2": 0.87, "r²SCAN+rVV10": 1.02, "optB88-vdW": 0.95, "RPBE": 0.97, "range": "0.15 eV, 16% of their mean size (0.15 eV without RPBE)"}, "reaction_energy_eV": {"rev-vdW-DF2": -0.6, "r²SCAN+rVV10": -0.73, "optB88-vdW": -0.59, "RPBE": -0.49, "range": "0.24 eV, 40% of their mean size (0.14 eV without RPBE)", "signs": "agree"}, "rates": {"about": "By transition-state theory, at kT/h over the highest in free energy of the top and the two sides, with no tunnelling, diffusion or count of equivalent paths. Where two fragments meet, a constant is per site, and is to be multiplied by both coverages. The adsorbate's atoms vibrate harmonically on a rigid slab, with imaginary modes and those under 50 cm⁻¹ raised to that, which understates the entropy of what is loosely bound.", "°C": [200, 300, 400], "forward": {"rev-vdW-DF2_zero_point_change_to_the_top_eV": -0.07, "rev-vdW-DF2_prefactor_over_the_top_at_300_°C_per_s": "7.4e+12", "log10_rate_constant_per_s": {"rev-vdW-DF2": [4.2, 5.8, 6.9], "r²SCAN+rVV10": [2.7, 4.5, 5.8], "optB88-vdW": [3.4, 5.1, 6.3], "RPBE": [3.2, 4.9, 6.1], "range": [1.5, 1.3, 1.1], "range_without_RPBE": [1.5, 1.3, 1.1]}}, "backward": {"rev-vdW-DF2_zero_point_change_to_the_top_eV": 0.0, "rev-vdW-DF2_prefactor_over_the_top_at_300_°C_per_s": "7.0e+12", "log10_rate_constant_per_s": {"rev-vdW-DF2": [-2.8, -0.1, 1.9], "r²SCAN+rVV10": [-5.8, -2.5, -0.2], "optB88-vdW": [-3.6, -0.7, 1.3], "RPBE": [-2.7, 0.0, 1.9], "range": [3.1, 2.5, 2.1], "range_without_RPBE": [3.0, 2.4, 2.1]}}}, "in_rev-vdW-DF2": {"apart": {"CHNH2*": "C to 2 Hf; N to 1 Hf", "CH*": "C to 2 Hf and 1 N", "NH2*": "N to 2 Hf"}, "along_the_path": {"before": {"eV_against_the_top_on_the_structures_mesh": -0.62, "parting_C1–N3_Å": 1.5, "bonded": "C to 2 Hf and 1 N; N to 1 Hf"}, "top": {"eV_against_the_top_on_the_structures_mesh": 0.0, "parting_C1–N3_Å": 2.05, "bonded": "C to 3 Hf and 1 N; N to 1 Hf"}, "after": {"eV_against_the_top_on_the_structures_mesh": -1.34, "parting_C1–N3_Å": 3.21, "bonded": "C to 2 Hf and 1 N; N to 1 Hf"}}, "at_the_top": {"bonds_to_the_slab_Å": {"C1–N(s)": [1.43], "C1–Hf(s)": [2.24, 2.78, 2.81], "N3–Hf(s)": [2.19]}, "own_bonds_Å": {"C1–H2": 1.11, "N3–H4": 1.02, "N3–H5": 1.02}, "bader_charge_e": -0.51, "bader_charges_e": {"C1": -0.06, "H2": -0.02, "N3": -1.1, "H4": 0.34, "H5": 0.33}, "work_function_eV": {"clean": 2.87, "with_it": 2.77}, "d_band_centre_of_the_bonded_atoms_when_clean_eV": 1.44, "largest_move_of_a_slab_atom_Å": 0.18, "wavenumbers_cm-1": "412i 143 219 429 441 522 604 616 735 875 1096 1486 2868 3362 3467", "structure_Å": "C1 0.00 0.00 1.30; H2 0.21 -0.73 2.10; N3 -1.83 0.43 2.11; H4 -1.57 1.24 2.67; H5 -2.06 -0.34 2.74; Hf(s) 0.80 1.59 -0.06; Hf(s) 1.85 -1.55 -0.14; Hf(s) -2.39 0.57 0.00; N(s) -0.29 -0.58 0.02"}}, "run_times": ["a search for a fragment's poses with the learned potential PET-MAD (85 atoms): 112 s on 16 vCPUs (AMD EPYC).", "a search for a step's saddles with the learned potential PET-MAD (85 atoms): 439 s on 16 vCPUs (AMD EPYC).", "rev-vdW-DF2 search for a saddle and its ends in our DFT code, with the learned potential PET-MAD choosing the steps (85 atoms): 542 s on 16 vCPUs (AMD EPYC).", "rev-vdW-DF2 relaxation of a slab in our DFT code (80 atoms): 41 s on 16 vCPUs (AMD EPYC).", "rev-vdW-DF2 single point on a slab in our DFT code, with a search for lower electronic states, 3 runs (80 to 85 atoms): 29 to 839 s each on 16 vCPUs (AMD EPYC).", "r²SCAN+rVV10 single point on a slab in our DFT code, with a search for lower electronic states, 2 runs (80 to 85 atoms): 193 to 399 s each on 16 vCPUs (AMD EPYC, Intel Xeon).", "optB88-vdW single point on a slab in our DFT code, with a search for lower electronic states, 2 runs (80 to 85 atoms): 129 to 164 s each on 16 vCPUs (Intel Xeon).", "RPBE single point on a slab in our DFT code, with a search for lower electronic states, 2 runs (80 to 85 atoms): 51 to 229 s each on 16 vCPUs (AMD EPYC, Intel Xeon).", "searches for saddles and their ends with a learned potential, and not DFT (85 atoms): 13 s on one shared H100.", "rev-vdW-DF2 force constants of an adsorbate by finite differences in our DFT code (85 atoms): 924 s on 16 vCPUs (AMD EPYC)."]}